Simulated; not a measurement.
{"formula": "BaMg2RhGa", "space_group": "P4/mmm", "property": "Bader charges", "method": {"name": "r²SCAN, with Bader's analysis of the density", "program": "our DFT code", "known_error": "In our tests on over 100 crystals, our DFT code's and VASP's mean charges of an element differed by 0.01 e in the median, and by about 0.3 e at most, in perchlorates, where our DFT code's match a calculation with all the electrons."}, "notes": ["A Bader charge is not an oxidation state: in a salt it's usually smaller, and in an alloy it also counts how the atoms share the space.", "Our own script averages the atoms' charges, and gives any maximum of the density on a bond between two like atoms of a non-metal or metalloid to those atoms.", "Electrons between the atoms, as in an electride, count as an atom's unless the density has a maximum there."], "caution": "The crystal's structure or ground state is in some doubt; see the notes after the results.", "values": {"mean_charges_e": {"Ba": 1.04, "Mg": 1.25, "Rh": -3.26, "Ga": -0.28}, "mean_basin_volumes_Å3": {"Ba": 30.7, "Mg": 10.9, "Rh": 46.3, "Ga": 26.2}}, "structure": {"cell": {"a": 5.066, "c": 4.868}, "sites": [["Ba", "1a", 0, 0, 0], ["Mg", "2e", 0, 0.5, 0.5], ["Rh", "1d", 0.5, 0.5, 0.5], ["Ga", "1c", 0.5, 0.5, 0]], "relaxed_in": "r²SCAN", "starting_structure": "a calculated one from the Alexandria database"}, "ground_state": {"method": "r²SCAN", "program": "our DFT code", "energy_above_hull_meV_per_atom": 12, "magnetic_order": "ferromagnetic", "kind_of_order_is_decided_in_this_method": false}, "notes_on_the_results": {"notes": ["The remaining notes are on the crystal's structure and ground state.", "The magnetic order is undecided, since a rougher run with opposed spins, which are slight within the atomic spheres, ended near or below parallel spins and wasn't followed up. DFT often gives a metal weak moments that the real one lacks, so this one's may not be real."]}, "run_times": {"this_property": ["Our DFT code, r²SCAN single point with Bader charges (5 atoms, 686 k-points, spin-polarised): 50 s on 4 vCPUs (AMD EPYC)."]}}